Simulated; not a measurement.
{"formula": "NaSm3SiS7", "space_group": "P6_3", "property": "infrared spectrum", "method": {"name": "r²SCAN, from the harmonic vibrations at Γ and the Born charges", "program": "our DFT code", "known_error": "In our tests of r²SCAN on 200 measured infrared and Raman lines of 41 crystals, half of the frequencies were within 1.6% and nine in ten within 7%, soft ones worst, but no intensity was compared with a measurement; none of those tests used our PAW files with 4f in the core."}, "notes": ["By symmetry, the optical modes are 12E2, seen in Raman spectra alone; 11A + 11E1, seen in both Raman and infrared spectra; and 12B, seen in neither.", "Only a few kinds of bond are examined in naming a mode's motion, so it may also stretch others.", "The lines are at their harmonic, transverse frequencies. Stability away from Γ wasn't calculated. Intensities are areas, averaged over directions and for a mole of the formula as it's written. A relative one has the largest as 100, and is null where symmetry forbids the line. Brackets give the direction of the field that is absorbed. Only the main shares of the kinetic energy are given.", "The remaining notes are on the crystal's structure and ground state.", "Sm is calculated as trivalent, with its 4f electrons held in the core, so their moment and levels are left out. Its PAW file is pslibrary's, regenerated with an added f projector that was set by agreement with VASP.", "Sm's empty 4f level may really lie below the conduction band, and narrow the gap.", "The gap in r²SCAN is usually too narrow, unless a real 4f level lies inside it."], "caution": "Some of these results are doubtful; see the notes after them.", "values": {"infrared_active_lines": 22, "strongest_line_cm-1": 250, "its_intensity_km_per_mol": 981, "total_intensity_km_per_mol": 5478, "highest_polar_longitudinal_frequency_cm-1": 570, "lines": [{"frequency_cm-1": 53, "symmetry": "A (∥ c)", "relative_intensity": 2, "raman_active": true, "kinetic_energy": "Sm 85%"}, {"frequency_cm-1": 80, "symmetry": "E1 (⊥ c)", "relative_intensity": 1, "raman_active": true, "kinetic_energy": "Sm 95%"}, {"frequency_cm-1": 81, "symmetry": "E2", "relative_intensity": null, "raman_active": true, "kinetic_energy": "Sm 94%"}, {"frequency_cm-1": 86, "symmetry": "B", "relative_intensity": null, "raman_active": false, "kinetic_energy": "Sm 91%"}, {"frequency_cm-1": 88, "symmetry": "B", "relative_intensity": null, "raman_active": false, "kinetic_energy": "Sm 88%"}, {"frequency_cm-1": 88, "symmetry": "E2", "relative_intensity": null, "raman_active": true, "kinetic_energy": "Sm 86%"}, {"frequency_cm-1": 104, "symmetry": "E1 (⊥ c)", "relative_intensity": 1, "raman_active": true, "kinetic_energy": "Sm 87%"}, {"frequency_cm-1": 106, "symmetry": "E2", "relative_intensity": null, "raman_active": true, "kinetic_energy": "Sm 91%"}, {"frequency_cm-1": 122, "symmetry": "A (∥ c)", "relative_intensity": 33, "raman_active": true, "kinetic_energy": "S 60%, Na 25%", "motion": "stretches Sm–S"}, {"frequency_cm-1": 124, "symmetry": "B", "relative_intensity": null, "raman_active": false, "kinetic_energy": "Sm 91%"}, {"frequency_cm-1": 138, "symmetry": "A (∥ c)", "relative_intensity": 12, "raman_active": true, "kinetic_energy": "Sm 69%, S 26%"}, {"frequency_cm-1": 140, "symmetry": "E1 (⊥ c)", "relative_intensity": 53, "raman_active": true, "kinetic_energy": "S 57%, Sm 22%, Si 19%", "motion": "shifts SiS₄ groups"}, {"frequency_cm-1": 149, "symmetry": "E2", "relative_intensity": null, "raman_active": true, "kinetic_energy": "S 60%, Si 22%, Sm 18%", "motion": "shifts SiS₄ groups"}, {"frequency_cm-1": 158, "symmetry": "A (∥ c)", "relative_intensity": 25, "raman_active": true, "kinetic_energy": "Sm 54%, S 38%"}, {"frequency_cm-1": 164, "symmetry": "E1 (⊥ c)", "relative_intensity": 45, "raman_active": true, "kinetic_energy": "S 69%, Na 16%"}, {"frequency_cm-1": 168, "symmetry": "B", "relative_intensity": null, "raman_active": false, "kinetic_energy": "S 68%, Sm 20%", "motion": "shifts SiS₄ groups"}, {"frequency_cm-1": 180, "symmetry": "E2", "relative_intensity": null, "raman_active": true, "kinetic_energy": "S 93%", "motion": "turns SiS₄ groups"}, {"frequency_cm-1": 183, "symmetry": "E1 (⊥ c)", "relative_intensity": 15, "raman_active": true, "kinetic_energy": "S 85%", "motion": "stretches Sm–S"}, {"frequency_cm-1": 196, "symmetry": "A (∥ c)", "relative_intensity": 0, "raman_active": true, "kinetic_energy": "S 80%", "motion": "stretches Sm–S"}, {"frequency_cm-1": 197, "symmetry": "E2", "relative_intensity": null, "raman_active": true, "kinetic_energy": "S 58%, Na 39%"}, {"frequency_cm-1": 201, "symmetry": "E1 (⊥ c)", "relative_intensity": 0, "raman_active": true, "kinetic_energy": "S 92%", "motion": "stretches Sm–S"}, {"frequency_cm-1": 205, "symmetry": "B", "relative_intensity": null, "raman_active": false, "kinetic_energy": "S 77%, Na 17%"}, {"frequency_cm-1": 206, "symmetry": "E2", "relative_intensity": null, "raman_active": true, "kinetic_energy": "S 90%"}, {"frequency_cm-1": 211, "symmetry": "B", "relative_intensity": null, "raman_active": false, "kinetic_energy": "S 91%", "motion": "stretches Sm–S"}, {"frequency_cm-1": 222, "symmetry": "A (∥ c)", "relative_intensity": 39, "raman_active": true, "kinetic_energy": "Na 54%, S 44%"}, {"frequency_cm-1": 223, "symmetry": "E1 (⊥ c)", "relative_intensity": 23, "raman_active": true, "kinetic_energy": "S 97%", "motion": "bends SiS₄ groups"}, {"frequency_cm-1": 227, "symmetry": "E2", "relative_intensity": null, "raman_active": true, "kinetic_energy": "S 91%", "motion": "bends SiS₄ groups"}, {"frequency_cm-1": 238, "symmetry": "A (∥ c)", "relative_intensity": 9, "raman_active": true, "kinetic_energy": "S 89%", "motion": "stretches Sm–S"}, {"frequency_cm-1": 243, "symmetry": "B", "relative_intensity": null, "raman_active": false, "kinetic_energy": "S 98%", "motion": "stretches Sm–S"}, {"frequency_cm-1": 250, "symmetry": "A (∥ c)", "relative_intensity": 0, "raman_active": true, "kinetic_energy": "S 94%"}, {"frequency_cm-1": 250, "symmetry": "E1 (⊥ c)", "relative_intensity": 100, "raman_active": true, "kinetic_energy": "S 82%", "motion": "stretches Sm–S"}, {"frequency_cm-1": 253, "symmetry": "E2", "relative_intensity": null, "raman_active": true, "kinetic_energy": "S 86%", "motion": "stretches Sm–S"}, {"frequency_cm-1": 265, "symmetry": "B", "relative_intensity": null, "raman_active": false, "kinetic_energy": "S 97%", "motion": "stretches Sm–S"}, {"frequency_cm-1": 269, "symmetry": "E2", "relative_intensity": null, "raman_active": true, "kinetic_energy": "S 63%, Na 35%", "motion": "stretches Sm–S"}, {"frequency_cm-1": 282, "symmetry": "E1 (⊥ c)", "relative_intensity": 22, "raman_active": true, "kinetic_energy": "S 58%, Na 41%"}, {"frequency_cm-1": 299, "symmetry": "A (∥ c)", "relative_intensity": 17, "raman_active": true, "kinetic_energy": "S 84%", "motion": "bends SiS₄ groups"}, {"frequency_cm-1": 300, "symmetry": "E2", "relative_intensity": null, "raman_active": true, "kinetic_energy": "S 94%", "motion": "bends SiS₄ groups"}, {"frequency_cm-1": 303, "symmetry": "B", "relative_intensity": null, "raman_active": false, "kinetic_energy": "S 66%, Na 24%"}, {"frequency_cm-1": 312, "symmetry": "B", "relative_intensity": null, "raman_active": false, "kinetic_energy": "Na 53%, S 42%"}, {"frequency_cm-1": 316, "symmetry": "E1 (⊥ c)", "relative_intensity": 0, "raman_active": true, "kinetic_energy": "S 78%, Na 19%", "motion": "stretches Sm–S"}, {"frequency_cm-1": 395, "symmetry": "B", "relative_intensity": null, "raman_active": false, "kinetic_energy": "S 99%", "motion": "stretches Si–S symmetrically"}, {"frequency_cm-1": 396, "symmetry": "A (∥ c)", "relative_intensity": 0, "raman_active": true, "kinetic_energy": "S 100%", "motion": "stretches Si–S symmetrically"}, {"frequency_cm-1": 494, "symmetry": "E1 (⊥ c)", "relative_intensity": 96, "raman_active": true, "kinetic_energy": "Si 61%, S 39%", "motion": "stretches Si–S antisymmetrically"}, {"frequency_cm-1": 512, "symmetry": "E2", "relative_intensity": null, "raman_active": true, "kinetic_energy": "Si 61%, S 39%", "motion": "stretches Si–S antisymmetrically"}, {"frequency_cm-1": 550, "symmetry": "A (∥ c)", "relative_intensity": 62, "raman_active": true, "kinetic_energy": "Si 61%, S 39%", "motion": "stretches Si–S antisymmetrically"}, {"frequency_cm-1": 555, "symmetry": "B", "relative_intensity": null, "raman_active": false, "kinetic_energy": "Si 63%, S 37%", "motion": "stretches Si–S antisymmetrically"}]}, "structure": {"cell": {"a": 10.153, "c": 5.735}, "sites": [["Na", "2a", 0, 0, 0], ["Sm", "6c", 0.1255, 0.3609, 0.2697], ["Si", "2b", "1/3", "2/3", 0.8582], ["S", "2b", "1/3", "2/3", 0.4918], ["S", "6c", 0.0898, 0.2585, 0.7488], ["S", "6c", 0.1129, 0.5901, 0.0045]], "relaxed_in": "r²SCAN", "starting_structure": "a calculated one from the Materials Project"}, "ground_state": {"method": "r²SCAN", "program": "our DFT code", "energy_above_hull_meV_per_atom": 24, "magnetic_order_without_4f_moments": "none"}, "notes_on_the_results": {"notes": ["The second strongest line, at 494 cm⁻¹, is 96% as strong as the strongest, so a small error could make them change places.", "The Born charges, as means over directions and each element's atoms, are 0.92 for Na, 4.02 for Sm, 2.92 for Si and −2.27 for S. A line's dipole needn't follow from the mean Born charges, since their principal values run from −3.16 to −1.56 for S."]}, "run_times": {"this_property": ["Our DFT code, r²SCAN DFPT Γ-point phonons, permittivity and Born charges with their ground state (24 atoms, 45 k-points, 96-point k-mesh for the field's response in a reduced basis): 14 min on 16 vCPUs (AMD EPYC)."]}}